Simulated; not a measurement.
{"formula": "TlBiTe2", "space_group": "R-3m", "property": "relaxed structure and ground state", "method": {"name": "r²SCAN", "program": "ABINIT 10.8.3", "in_general": "The crystal is relaxed with density functional theory in ABINIT, a plane-wave PAW code, using r²SCAN, a meta-GGA functional, with spin. DFT starts from a learned potential's guess (PET-MAD or PET-OMat) where that lies near the starting structure, and from the starting structure too where the guess goes far. A few collinear magnetic orders are tried wherever a moment survives, and the relaxation keeps the starting symmetry unless such an order lowers it. All this is at 0 K, for perfectly ordered crystals, without zero-point energy, spin–orbit coupling, a Hubbard U or long-range dispersion forces. ABINIT's PAW files are the JTH set, which was made with PBE.", "caveats": ["Spin–orbit coupling, which is left out, may narrow or close this gap. In our tests on 266 insulators with bismuth, pooled over methods from PBE and r²SCAN to hybrids and G₀W₀, it took 0.45 eV off the gap in the median, and up to 1.7."]}, "structure": {"cell": {"a": 4.555, "c": 23.824}, "sites": [["Tl", "3a", 0, 0, 0], ["Bi", "3b", 0, 0, 0.5], ["Te", "6c", 0, 0, 0.2409]], "relaxed_in": "r²SCAN", "starting_structure": "a calculated one from the Materials Project", "before_relaxation": {"space_group": "R-3m", "cell": {"a": 4.553, "c": 23.891}, "sites": [["Tl", "3a", 0, 0, 0], ["Bi", "3b", 0, 0, 0.5], ["Te", "6c", 0, 0, 0.2407]]}}, "values": {"volume_Å3_per_atom": 35.67, "density_g_per_cm3": 7.78, "formation_energy_eV_per_atom": -0.364, "band_gap_eV": 0.65, "least_direct_gap_eV": 0.65, "magnetic_order": "none"}, "measured": ["Measured at an unlisted temperature: a = 4.527 Å and c = 23.118 Å (Hockings and White, Acta Crystallographica 14, 328, 1961; COD 2310403). The relaxed volume is 4.3% larger. Only the cell is compared, since that entry's coordinates are uncertain."], "notes_on_the_results": {"notes": ["Relaxed TlBiTe₂: space group R-3m, 4 atoms in the primitive cell, 35.67 Å³ per atom, 7.78 g/cm³", "Neighbours: Tl has 6 Te at 3.43 Å [TlTe₆ octahedron, angles 83 to 97°]. Bi has 6 Te at 3.17 Å [BiTe₆ octahedron]. Te has 3 Bi at 3.17 Å and 3 Tl at 3.43 Å.", "Formation energy: −0.364 eV per atom, from hcp Tl (space group P6_3/mmc), rhombohedral Bi (space group R-3m) and trigonal Te (space group P3_121).", "Magnetism: no moments survive from a start with parallel spins.", "Band gap (r²SCAN): 0.65 eV, direct, at Γ. Spin–orbit coupling, which is left out, may narrow or close this gap. In our tests on 266 insulators with bismuth, pooled over methods from PBE and r²SCAN to hybrids and G₀W₀, it took 0.45 eV off the gap in the median, and up to 1.7."]}, "run_times": {"this_calculation": ["ABINIT, r²SCAN single point (4 atoms, 32 k-points, spin-polarised, light settings): 81 s on 16 vCPUs (Intel Xeon).", "The learned potential PET-OMat, finite-difference Hessian to precondition DFT's relaxation, 2 runs (4 atoms): 8 to 13 s each on 4 vCPUs (Intel Xeon).", "ABINIT, r²SCAN relaxation, 2 runs (4 atoms): 5.2 min (64 k-points, 4 steps) and 7.1 min (196 k-points, 3 steps) on 16 vCPUs.", "ABINIT, r²SCAN single point with band energies (4 atoms, 196 k-points, bands at 128 k-points): 3.5 min on 16 vCPUs (AMD EPYC).", "Together these used 4.6 vCPU-hours."]}}